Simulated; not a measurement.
{"series": "Quadrupole couplings: oxygen vacancies in amorphous In–Ga–Zn oxides with Ga:Zn = 1:3", "what_changes": "In's share of the cations, and the rate of cooling where the members' names differ in it", "about": "These values are gathered from the members' own records, and the series may have further members that aren't given here. A pair of members is compared in the methods that have both. The methods disagree on it if two put it in opposite orders, each by more than any stated margin, and it's otherwise too close to tell if one is within that margin. Signs are counted likewise. A percentage is null where the mean size is within the margin. Agreement between methods doesn't show that they're right.", "quantities": [{"quantity": "the mean over a film of the size of ¹¹⁵In's C_Q at a metal with a share of the trapped electrons at charge 0, in MHz", "methods_and_checks": ["Plane-wave PAW DFT in VASP 6.6.1, with the potentials In_d, Ga_d_GW, Zn, O and H, at 450 eV, in a periodic amorphous cell of about 72 metal atoms, made self-consistent at the one k-point (¼, ¼, ¼). Each run begins with a rough one in PBEsol, which in a charged cell gives a BRMIX warning, as it starts from neutral atoms. Every run is a single point at a structure that r²SCAN relaxed in our DFT code, in a cell that a learned potential had quenched. A defect's structure is a minimum from a search about one site. It needn't be the lowest there, nor its charge the stable one. The cell has one defect for about 100 O, and a uniform background cancels any charge. Its O are matched to the perfect film's by the least movement, which also names any vacant site, and a distance from the defect is from the nearest of that site and its H. r²SCAN and LAK are meta-GGAs, and HSE06 is a screened hybrid. A quadrupole coupling, as NMR sees it, is C_Q = eQV_zz/h, where V_zz is the largest principal value in size of the electric field gradient at the nucleus, with the atoms at rest and no spin. η is that tensor's asymmetry, from 0 to 1, and near 1 the sign of C_Q means little. Q is 2.85783 for ²H, −25.58 for ¹⁷O, 772 for ¹¹⁵In, 107 for ⁷¹Ga and 122 for ⁶⁷Zn, in mb (Pyykkö, Mol. Phys. 116, 1328, 2018), the last good to 8%. The cores are frozen, so their polarisation is left out. The atoms described are any H, any hydroxyl's O, the nearest metal to any H on metal and, where electrons are trapped, the nearby metal or pair of metals whose spheres gain most s electrons in r²SCAN. Beside an H, those must also match the metals that hold the electrons in our DFT code. If that leaves no O or no metal, the most changed one is added, which is that within 4 Å whose 1s level the defect moves most, up or down. In, Ga and Zn count as bonded to O within 2.65, 2.35 and 2.5 Å, and to H within 2.45, 2.2 and 2.25, and H to O within 1.3. Against PySCF's r²SCAN with all electrons in 11 small molecules, the gradients at In, Ga and Zn were on average 10 to 12% too small with the usual potentials, and 2 to 4% with semicore ones, which free the next s and p shells. With either they were about 4% too small at O, and 3% too large at H. In four cells of amorphous InGaZnO₄, semicore potentials raised In's by 10%, Ga's by 9% and Zn's by 4%. No value here is corrected for that. In five defects' cells with the usual potentials, a cutoff of 600 eV or four k-points moved an element's in r²SCAN by under 1% on average. No larger cell was tried, and no second code has repeated a film. Against seven measured couplings of Zn, Ga and O in crystalline oxides and hydroxides, r²SCAN's median miss was 20%, which misses our bar of 15%, LAK's 20% and HSE06's 18%. r²SCAN's were 20 to 26% too small at three Ga, 43% at the one Zn, and up to 17% too large at three O. With semicore potentials, which we tried afterwards, its median miss was 18%. We found none at In or H, or in a film. Sites with no such form, which can be most of them, give no value. Two sites that lead to one form count once, and a quantity is over those that have it in all its methods. The methods share their atoms, so they can agree on a difference that is only the sample's scatter."], "members": [{"member": "In:Ga:Zn = 2:1:3, cooled at 10 K/ps", "note": "Over 24 values, with a standard error of about 19. In 5, the form leaves a lasting rearrangement of the film. In 7, the form is shallow in r²SCAN, and may ionise in a larger cell.", "r²SCAN": 239.0, "LAK": 246.0, "HSE06": 256.0}, {"member": "In:Ga:Zn = 5:1:3, cooled at 10 K/ps", "note": "Over 22 values, with a standard error of about 16. In 7, the form is shallow in r²SCAN, and may ionise in a larger cell. In 2, the form relaxes to another structure in HSE06.", "r²SCAN": 203.0, "LAK": 209.0, "HSE06": 216.0}], "agreement": {"margin": 28.0, "all methods": {"on_each_member's_sign": {"agree": 2, "disagree": 0}, "on_each_pair's_order": {"agree": 1, "disagree": 0}}, "LAK against r²SCAN": {"on_each_member's_sign": {"agree": 2, "disagree": 0}, "on_each_pair's_order": {"agree": 1, "disagree": 0}, "mean_difference": 6.5, "mean_absolute_difference_as_percent_of_the_mean_size": 2.9, "mean_absolute_difference_in_changes_between_members_as_percent_of_their_mean_size": 2.8}, "HSE06 against r²SCAN": {"on_each_member's_sign": {"agree": 2, "disagree": 0}, "on_each_pair's_order": {"agree": 1, "disagree": 0}, "mean_difference": 15.0, "mean_absolute_difference_as_percent_of_the_mean_size": 6.8, "mean_absolute_difference_in_changes_between_members_as_percent_of_their_mean_size": 11.1}}}, {"quantity": "the mean over a film of the size of ¹¹⁵In's C_Q at the most changed metal within 4 Å at charge +2, in MHz", "methods_and_checks": ["Plane-wave PAW DFT in VASP 6.6.1, with the potentials In_d, Ga_d_GW, Zn, O and H, at 450 eV, in a periodic amorphous cell of about 72 metal atoms, made self-consistent at the one k-point (¼, ¼, ¼). Each run begins with a rough one in PBEsol, which in a charged cell gives a BRMIX warning, as it starts from neutral atoms. Every run is a single point at a structure that r²SCAN relaxed in our DFT code, in a cell that a learned potential had quenched. A defect's structure is a minimum from a search about one site. It needn't be the lowest there, nor its charge the stable one. The cell has one defect for about 100 O, and a uniform background cancels any charge. Its O are matched to the perfect film's by the least movement, which also names any vacant site, and a distance from the defect is from the nearest of that site and its H. r²SCAN and LAK are meta-GGAs, and HSE06 is a screened hybrid. A quadrupole coupling, as NMR sees it, is C_Q = eQV_zz/h, where V_zz is the largest principal value in size of the electric field gradient at the nucleus, with the atoms at rest and no spin. η is that tensor's asymmetry, from 0 to 1, and near 1 the sign of C_Q means little. Q is 2.85783 for ²H, −25.58 for ¹⁷O, 772 for ¹¹⁵In, 107 for ⁷¹Ga and 122 for ⁶⁷Zn, in mb (Pyykkö, Mol. Phys. 116, 1328, 2018), the last good to 8%. The cores are frozen, so their polarisation is left out. The atoms described are any H, any hydroxyl's O, the nearest metal to any H on metal and, where electrons are trapped, the nearby metal or pair of metals whose spheres gain most s electrons in r²SCAN. Beside an H, those must also match the metals that hold the electrons in our DFT code. If that leaves no O or no metal, the most changed one is added, which is that within 4 Å whose 1s level the defect moves most, up or down. In, Ga and Zn count as bonded to O within 2.65, 2.35 and 2.5 Å, and to H within 2.45, 2.2 and 2.25, and H to O within 1.3. Against PySCF's r²SCAN with all electrons in 11 small molecules, the gradients at In, Ga and Zn were on average 10 to 12% too small with the usual potentials, and 2 to 4% with semicore ones, which free the next s and p shells. With either they were about 4% too small at O, and 3% too large at H. In four cells of amorphous InGaZnO₄, semicore potentials raised In's by 10%, Ga's by 9% and Zn's by 4%. No value here is corrected for that. In five defects' cells with the usual potentials, a cutoff of 600 eV or four k-points moved an element's in r²SCAN by under 1% on average. No larger cell was tried, and no second code has repeated a film. Against seven measured couplings of Zn, Ga and O in crystalline oxides and hydroxides, r²SCAN's median miss was 20%, which misses our bar of 15%, LAK's 20% and HSE06's 18%. r²SCAN's were 20 to 26% too small at three Ga, 43% at the one Zn, and up to 17% too large at three O. With semicore potentials, which we tried afterwards, its median miss was 18%. We found none at In or H, or in a film. Sites with no such form, which can be most of them, give no value. Two sites that lead to one form count once, and a quantity is over those that have it in all its methods. The methods share their atoms, so they can agree on a difference that is only the sample's scatter."], "members": [{"member": "In:Ga:Zn = 2:1:3, cooled at 10 K/ps", "note": "Over 13 values, with a standard error of about 39. In 1, the form lies over another that a wider search found at its site. In 2, the form leaves a lasting rearrangement of the film.", "r²SCAN": 312.0, "LAK": 308.0, "HSE06": 331.0}, {"member": "In:Ga:Zn = 5:1:3, cooled at 10 K/ps", "note": "Over 13 values, with a standard error of about 19. In 4, the form leaves a lasting rearrangement of the film. In 1, the form relaxes to another structure in HSE06. In 4, the form lies over another that a wider search found at its site.", "r²SCAN": 267.0, "LAK": 263.0, "HSE06": 282.0}], "agreement": {"margin": 55.0, "all methods": {"on_each_member's_sign": {"agree": 2, "disagree": 0}, "on_each_pair's_order": {"agree": 0, "disagree": 0, "too_close_to_tell": 1}}, "LAK against r²SCAN": {"on_each_member's_sign": {"agree": 2, "disagree": 0}, "on_each_pair's_order": {"agree": 0, "disagree": 0, "too_close_to_tell": 1}, "mean_difference": -4.0, "mean_absolute_difference_as_percent_of_the_mean_size": 1.4, "mean_absolute_difference_in_changes_between_members_as_percent_of_their_mean_size": null}, "HSE06 against r²SCAN": {"on_each_member's_sign": {"agree": 2, "disagree": 0}, "on_each_pair's_order": {"agree": 0, "disagree": 0, "too_close_to_tell": 1}, "mean_difference": 17.0, "mean_absolute_difference_as_percent_of_the_mean_size": 5.9, "mean_absolute_difference_in_changes_between_members_as_percent_of_their_mean_size": null}}}, {"quantity": "the mean over a film of the size of ¹⁷O's C_Q at the most changed O within 4 Å at charge +2, in MHz", "methods_and_checks": ["Plane-wave PAW DFT in VASP 6.6.1, with the potentials In_d, Ga_d_GW, Zn, O and H, at 450 eV, in a periodic amorphous cell of about 72 metal atoms, made self-consistent at the one k-point (¼, ¼, ¼). Each run begins with a rough one in PBEsol, which in a charged cell gives a BRMIX warning, as it starts from neutral atoms. Every run is a single point at a structure that r²SCAN relaxed in our DFT code, in a cell that a learned potential had quenched. A defect's structure is a minimum from a search about one site. It needn't be the lowest there, nor its charge the stable one. The cell has one defect for about 100 O, and a uniform background cancels any charge. Its O are matched to the perfect film's by the least movement, which also names any vacant site, and a distance from the defect is from the nearest of that site and its H. r²SCAN and LAK are meta-GGAs, and HSE06 is a screened hybrid. A quadrupole coupling, as NMR sees it, is C_Q = eQV_zz/h, where V_zz is the largest principal value in size of the electric field gradient at the nucleus, with the atoms at rest and no spin. η is that tensor's asymmetry, from 0 to 1, and near 1 the sign of C_Q means little. Q is 2.85783 for ²H, −25.58 for ¹⁷O, 772 for ¹¹⁵In, 107 for ⁷¹Ga and 122 for ⁶⁷Zn, in mb (Pyykkö, Mol. Phys. 116, 1328, 2018), the last good to 8%. The cores are frozen, so their polarisation is left out. The atoms described are any H, any hydroxyl's O, the nearest metal to any H on metal and, where electrons are trapped, the nearby metal or pair of metals whose spheres gain most s electrons in r²SCAN. Beside an H, those must also match the metals that hold the electrons in our DFT code. If that leaves no O or no metal, the most changed one is added, which is that within 4 Å whose 1s level the defect moves most, up or down. In, Ga and Zn count as bonded to O within 2.65, 2.35 and 2.5 Å, and to H within 2.45, 2.2 and 2.25, and H to O within 1.3. Against PySCF's r²SCAN with all electrons in 11 small molecules, the gradients at In, Ga and Zn were on average 10 to 12% too small with the usual potentials, and 2 to 4% with semicore ones, which free the next s and p shells. With either they were about 4% too small at O, and 3% too large at H. In four cells of amorphous InGaZnO₄, semicore potentials raised In's by 10%, Ga's by 9% and Zn's by 4%. No value here is corrected for that. In five defects' cells with the usual potentials, a cutoff of 600 eV or four k-points moved an element's in r²SCAN by under 1% on average. No larger cell was tried, and no second code has repeated a film. Against seven measured couplings of Zn, Ga and O in crystalline oxides and hydroxides, r²SCAN's median miss was 20%, which misses our bar of 15%, LAK's 20% and HSE06's 18%. r²SCAN's were 20 to 26% too small at three Ga, 43% at the one Zn, and up to 17% too large at three O. With semicore potentials, which we tried afterwards, its median miss was 18%. We found none at In or H, or in a film. Sites with no such form, which can be most of them, give no value. Two sites that lead to one form count once, and a quantity is over those that have it in all its methods. The methods share their atoms, so they can agree on a difference that is only the sample's scatter."], "members": [{"member": "In:Ga:Zn = 2:1:3, cooled at 10 K/ps", "note": "Over 30 values, with a standard error of about 0.25. In 10, the form leaves a lasting rearrangement of the film. In 6, the form lies over another that a wider search found at its site.", "r²SCAN": 2.83, "LAK": 2.7, "HSE06": 2.94}, {"member": "In:Ga:Zn = 5:1:3, cooled at 10 K/ps", "note": "Over 27 values, with a standard error of about 0.27. In 13, the form leaves a lasting rearrangement of the film. In 1, the form relaxes to another structure in HSE06. In 7, the form lies over another that a wider search found at its site.", "r²SCAN": 3.25, "LAK": 3.05, "HSE06": 3.4}], "agreement": {"margin": 0.38, "all methods": {"on_each_member's_sign": {"agree": 2, "disagree": 0}, "on_each_pair's_order": {"agree": 0, "disagree": 0, "too_close_to_tell": 1}}, "LAK against r²SCAN": {"on_each_member's_sign": {"agree": 2, "disagree": 0}, "on_each_pair's_order": {"agree": 0, "disagree": 0, "too_close_to_tell": 1}, "mean_difference": -0.165, "mean_absolute_difference_as_percent_of_the_mean_size": 5.4, "mean_absolute_difference_in_changes_between_members_as_percent_of_their_mean_size": 16.7}, "HSE06 against r²SCAN": {"on_each_member's_sign": {"agree": 2, "disagree": 0}, "on_each_pair's_order": {"agree": 1, "disagree": 0}, "mean_difference": 0.13, "mean_absolute_difference_as_percent_of_the_mean_size": 4.3, "mean_absolute_difference_in_changes_between_members_as_percent_of_their_mean_size": 9.5}}}, {"quantity": "the mean over a film of the size of ¹⁷O's C_Q at the most changed O within 4 Å at charge 0, in MHz", "methods_and_checks": ["Plane-wave PAW DFT in VASP 6.6.1, with the potentials In_d, Ga_d_GW, Zn, O and H, at 450 eV, in a periodic amorphous cell of about 72 metal atoms, made self-consistent at the one k-point (¼, ¼, ¼). Each run begins with a rough one in PBEsol, which in a charged cell gives a BRMIX warning, as it starts from neutral atoms. Every run is a single point at a structure that r²SCAN relaxed in our DFT code, in a cell that a learned potential had quenched. A defect's structure is a minimum from a search about one site. It needn't be the lowest there, nor its charge the stable one. The cell has one defect for about 100 O, and a uniform background cancels any charge. Its O are matched to the perfect film's by the least movement, which also names any vacant site, and a distance from the defect is from the nearest of that site and its H. r²SCAN and LAK are meta-GGAs, and HSE06 is a screened hybrid. A quadrupole coupling, as NMR sees it, is C_Q = eQV_zz/h, where V_zz is the largest principal value in size of the electric field gradient at the nucleus, with the atoms at rest and no spin. η is that tensor's asymmetry, from 0 to 1, and near 1 the sign of C_Q means little. Q is 2.85783 for ²H, −25.58 for ¹⁷O, 772 for ¹¹⁵In, 107 for ⁷¹Ga and 122 for ⁶⁷Zn, in mb (Pyykkö, Mol. Phys. 116, 1328, 2018), the last good to 8%. The cores are frozen, so their polarisation is left out. The atoms described are any H, any hydroxyl's O, the nearest metal to any H on metal and, where electrons are trapped, the nearby metal or pair of metals whose spheres gain most s electrons in r²SCAN. Beside an H, those must also match the metals that hold the electrons in our DFT code. If that leaves no O or no metal, the most changed one is added, which is that within 4 Å whose 1s level the defect moves most, up or down. In, Ga and Zn count as bonded to O within 2.65, 2.35 and 2.5 Å, and to H within 2.45, 2.2 and 2.25, and H to O within 1.3. Against PySCF's r²SCAN with all electrons in 11 small molecules, the gradients at In, Ga and Zn were on average 10 to 12% too small with the usual potentials, and 2 to 4% with semicore ones, which free the next s and p shells. With either they were about 4% too small at O, and 3% too large at H. In four cells of amorphous InGaZnO₄, semicore potentials raised In's by 10%, Ga's by 9% and Zn's by 4%. No value here is corrected for that. In five defects' cells with the usual potentials, a cutoff of 600 eV or four k-points moved an element's in r²SCAN by under 1% on average. No larger cell was tried, and no second code has repeated a film. Against seven measured couplings of Zn, Ga and O in crystalline oxides and hydroxides, r²SCAN's median miss was 20%, which misses our bar of 15%, LAK's 20% and HSE06's 18%. r²SCAN's were 20 to 26% too small at three Ga, 43% at the one Zn, and up to 17% too large at three O. With semicore potentials, which we tried afterwards, its median miss was 18%. We found none at In or H, or in a film. Sites with no such form, which can be most of them, give no value. Two sites that lead to one form count once, and a quantity is over those that have it in all its methods. The methods share their atoms, so they can agree on a difference that is only the sample's scatter."], "members": [{"member": "In:Ga:Zn = 2:1:3, cooled at 10 K/ps", "note": "Over 27 values, with a standard error of about 0.23. In 5, the form leaves a lasting rearrangement of the film. In 7, the form is shallow in r²SCAN, and may ionise in a larger cell.", "r²SCAN": 3.09, "LAK": 2.9, "HSE06": 3.22}, {"member": "In:Ga:Zn = 5:1:3, cooled at 10 K/ps", "note": "Over 21 values, with a standard error of about 0.26. In 5, the form is shallow in r²SCAN, and may ionise in a larger cell. In 3, the form relaxes to another structure in HSE06.", "r²SCAN": 4.14, "LAK": 3.87, "HSE06": 4.32}], "agreement": {"margin": 0.37, "all methods": {"on_each_member's_sign": {"agree": 2, "disagree": 0}, "on_each_pair's_order": {"agree": 1, "disagree": 0}}, "LAK against r²SCAN": {"on_each_member's_sign": {"agree": 2, "disagree": 0}, "on_each_pair's_order": {"agree": 1, "disagree": 0}, "mean_difference": -0.23, "mean_absolute_difference_as_percent_of_the_mean_size": 6.4, "mean_absolute_difference_in_changes_between_members_as_percent_of_their_mean_size": 7.6}, "HSE06 against r²SCAN": {"on_each_member's_sign": {"agree": 2, "disagree": 0}, "on_each_pair's_order": {"agree": 1, "disagree": 0}, "mean_difference": 0.155, "mean_absolute_difference_as_percent_of_the_mean_size": 4.3, "mean_absolute_difference_in_changes_between_members_as_percent_of_their_mean_size": 4.8}}}, {"quantity": "the mean over a film of the size of ⁶⁷Zn's C_Q at a metal with a share of the trapped electrons at charge 0, in MHz", "methods_and_checks": ["Plane-wave PAW DFT in VASP 6.6.1, with the potentials In_d, Ga_d_GW, Zn, O and H, at 450 eV, in a periodic amorphous cell of about 72 metal atoms, made self-consistent at the one k-point (¼, ¼, ¼). Each run begins with a rough one in PBEsol, which in a charged cell gives a BRMIX warning, as it starts from neutral atoms. Every run is a single point at a structure that r²SCAN relaxed in our DFT code, in a cell that a learned potential had quenched. A defect's structure is a minimum from a search about one site. It needn't be the lowest there, nor its charge the stable one. The cell has one defect for about 100 O, and a uniform background cancels any charge. Its O are matched to the perfect film's by the least movement, which also names any vacant site, and a distance from the defect is from the nearest of that site and its H. r²SCAN and LAK are meta-GGAs, and HSE06 is a screened hybrid. A quadrupole coupling, as NMR sees it, is C_Q = eQV_zz/h, where V_zz is the largest principal value in size of the electric field gradient at the nucleus, with the atoms at rest and no spin. η is that tensor's asymmetry, from 0 to 1, and near 1 the sign of C_Q means little. Q is 2.85783 for ²H, −25.58 for ¹⁷O, 772 for ¹¹⁵In, 107 for ⁷¹Ga and 122 for ⁶⁷Zn, in mb (Pyykkö, Mol. Phys. 116, 1328, 2018), the last good to 8%. The cores are frozen, so their polarisation is left out. The atoms described are any H, any hydroxyl's O, the nearest metal to any H on metal and, where electrons are trapped, the nearby metal or pair of metals whose spheres gain most s electrons in r²SCAN. Beside an H, those must also match the metals that hold the electrons in our DFT code. If that leaves no O or no metal, the most changed one is added, which is that within 4 Å whose 1s level the defect moves most, up or down. In, Ga and Zn count as bonded to O within 2.65, 2.35 and 2.5 Å, and to H within 2.45, 2.2 and 2.25, and H to O within 1.3. Against PySCF's r²SCAN with all electrons in 11 small molecules, the gradients at In, Ga and Zn were on average 10 to 12% too small with the usual potentials, and 2 to 4% with semicore ones, which free the next s and p shells. With either they were about 4% too small at O, and 3% too large at H. In four cells of amorphous InGaZnO₄, semicore potentials raised In's by 10%, Ga's by 9% and Zn's by 4%. No value here is corrected for that. In five defects' cells with the usual potentials, a cutoff of 600 eV or four k-points moved an element's in r²SCAN by under 1% on average. No larger cell was tried, and no second code has repeated a film. Against seven measured couplings of Zn, Ga and O in crystalline oxides and hydroxides, r²SCAN's median miss was 20%, which misses our bar of 15%, LAK's 20% and HSE06's 18%. r²SCAN's were 20 to 26% too small at three Ga, 43% at the one Zn, and up to 17% too large at three O. With semicore potentials, which we tried afterwards, its median miss was 18%. We found none at In or H, or in a film. Sites with no such form, which can be most of them, give no value. Two sites that lead to one form count once, and a quantity is over those that have it in all its methods. The methods share their atoms, so they can agree on a difference that is only the sample's scatter."], "members": [{"member": "In:Ga:Zn = 2:1:3, cooled at 10 K/ps", "note": "Over 7 values, with a standard error of about 4.8. In 1, the form is shallow in r²SCAN, and may ionise in a larger cell. In 2, the form leaves a lasting rearrangement of the film.", "r²SCAN": 23.7, "LAK": 24.5, "HSE06": 24.6}, {"member": "In:Ga:Zn = 5:1:3, cooled at 10 K/ps", "note": "Over 7 values, with a standard error of about 3.3. In 2, the form is shallow in r²SCAN, and may ionise in a larger cell. In 1, the form relaxes to another structure in HSE06.", "r²SCAN": 17.3, "LAK": 18.1, "HSE06": 18.3}], "agreement": {"margin": 6.8, "all methods": {"on_each_member's_sign": {"agree": 2, "disagree": 0}, "on_each_pair's_order": {"agree": 0, "disagree": 0, "too_close_to_tell": 1}}, "LAK against r²SCAN": {"on_each_member's_sign": {"agree": 2, "disagree": 0}, "on_each_pair's_order": {"agree": 0, "disagree": 0, "too_close_to_tell": 1}, "mean_difference": 0.8, "mean_absolute_difference_as_percent_of_the_mean_size": 3.9, "mean_absolute_difference_in_changes_between_members_as_percent_of_their_mean_size": null}, "HSE06 against r²SCAN": {"on_each_member's_sign": {"agree": 2, "disagree": 0}, "on_each_pair's_order": {"agree": 0, "disagree": 0, "too_close_to_tell": 1}, "mean_difference": 0.95, "mean_absolute_difference_as_percent_of_the_mean_size": 4.6, "mean_absolute_difference_in_changes_between_members_as_percent_of_their_mean_size": null}}}, {"quantity": "the mean over a film of the size of ⁶⁷Zn's C_Q at the most changed metal within 4 Å at charge +2, in MHz", "methods_and_checks": ["Plane-wave PAW DFT in VASP 6.6.1, with the potentials In_d, Ga_d_GW, Zn, O and H, at 450 eV, in a periodic amorphous cell of about 72 metal atoms, made self-consistent at the one k-point (¼, ¼, ¼). Each run begins with a rough one in PBEsol, which in a charged cell gives a BRMIX warning, as it starts from neutral atoms. Every run is a single point at a structure that r²SCAN relaxed in our DFT code, in a cell that a learned potential had quenched. A defect's structure is a minimum from a search about one site. It needn't be the lowest there, nor its charge the stable one. The cell has one defect for about 100 O, and a uniform background cancels any charge. Its O are matched to the perfect film's by the least movement, which also names any vacant site, and a distance from the defect is from the nearest of that site and its H. r²SCAN and LAK are meta-GGAs, and HSE06 is a screened hybrid. A quadrupole coupling, as NMR sees it, is C_Q = eQV_zz/h, where V_zz is the largest principal value in size of the electric field gradient at the nucleus, with the atoms at rest and no spin. η is that tensor's asymmetry, from 0 to 1, and near 1 the sign of C_Q means little. Q is 2.85783 for ²H, −25.58 for ¹⁷O, 772 for ¹¹⁵In, 107 for ⁷¹Ga and 122 for ⁶⁷Zn, in mb (Pyykkö, Mol. Phys. 116, 1328, 2018), the last good to 8%. The cores are frozen, so their polarisation is left out. The atoms described are any H, any hydroxyl's O, the nearest metal to any H on metal and, where electrons are trapped, the nearby metal or pair of metals whose spheres gain most s electrons in r²SCAN. Beside an H, those must also match the metals that hold the electrons in our DFT code. If that leaves no O or no metal, the most changed one is added, which is that within 4 Å whose 1s level the defect moves most, up or down. In, Ga and Zn count as bonded to O within 2.65, 2.35 and 2.5 Å, and to H within 2.45, 2.2 and 2.25, and H to O within 1.3. Against PySCF's r²SCAN with all electrons in 11 small molecules, the gradients at In, Ga and Zn were on average 10 to 12% too small with the usual potentials, and 2 to 4% with semicore ones, which free the next s and p shells. With either they were about 4% too small at O, and 3% too large at H. In four cells of amorphous InGaZnO₄, semicore potentials raised In's by 10%, Ga's by 9% and Zn's by 4%. No value here is corrected for that. In five defects' cells with the usual potentials, a cutoff of 600 eV or four k-points moved an element's in r²SCAN by under 1% on average. No larger cell was tried, and no second code has repeated a film. Against seven measured couplings of Zn, Ga and O in crystalline oxides and hydroxides, r²SCAN's median miss was 20%, which misses our bar of 15%, LAK's 20% and HSE06's 18%. r²SCAN's were 20 to 26% too small at three Ga, 43% at the one Zn, and up to 17% too large at three O. With semicore potentials, which we tried afterwards, its median miss was 18%. We found none at In or H, or in a film. Sites with no such form, which can be most of them, give no value. Two sites that lead to one form count once, and a quantity is over those that have it in all its methods. The methods share their atoms, so they can agree on a difference that is only the sample's scatter."], "members": [{"member": "In:Ga:Zn = 2:1:3, cooled at 10 K/ps", "note": "Over 17 values, with a standard error of about 3.4. In 8, the form leaves a lasting rearrangement of the film. In 5, the form lies over another that a wider search found at its site.", "r²SCAN": 33.8, "LAK": 34.5, "HSE06": 34.6}, {"member": "In:Ga:Zn = 5:1:3, cooled at 10 K/ps", "note": "Over 13 values, with a standard error of about 4.4. In 9, the form leaves a lasting rearrangement of the film. In 3, the form lies over another that a wider search found at its site."}]}, {"quantity": "the mean over a film of the size of ⁷¹Ga's C_Q at a metal with a share of the trapped electrons at charge 0, in MHz", "methods_and_checks": ["Plane-wave PAW DFT in VASP 6.6.1, with the potentials In_d, Ga_d_GW, Zn, O and H, at 450 eV, in a periodic amorphous cell of about 72 metal atoms, made self-consistent at the one k-point (¼, ¼, ¼). Each run begins with a rough one in PBEsol, which in a charged cell gives a BRMIX warning, as it starts from neutral atoms. Every run is a single point at a structure that r²SCAN relaxed in our DFT code, in a cell that a learned potential had quenched. A defect's structure is a minimum from a search about one site. It needn't be the lowest there, nor its charge the stable one. The cell has one defect for about 100 O, and a uniform background cancels any charge. Its O are matched to the perfect film's by the least movement, which also names any vacant site, and a distance from the defect is from the nearest of that site and its H. r²SCAN and LAK are meta-GGAs, and HSE06 is a screened hybrid. A quadrupole coupling, as NMR sees it, is C_Q = eQV_zz/h, where V_zz is the largest principal value in size of the electric field gradient at the nucleus, with the atoms at rest and no spin. η is that tensor's asymmetry, from 0 to 1, and near 1 the sign of C_Q means little. Q is 2.85783 for ²H, −25.58 for ¹⁷O, 772 for ¹¹⁵In, 107 for ⁷¹Ga and 122 for ⁶⁷Zn, in mb (Pyykkö, Mol. Phys. 116, 1328, 2018), the last good to 8%. The cores are frozen, so their polarisation is left out. The atoms described are any H, any hydroxyl's O, the nearest metal to any H on metal and, where electrons are trapped, the nearby metal or pair of metals whose spheres gain most s electrons in r²SCAN. Beside an H, those must also match the metals that hold the electrons in our DFT code. If that leaves no O or no metal, the most changed one is added, which is that within 4 Å whose 1s level the defect moves most, up or down. In, Ga and Zn count as bonded to O within 2.65, 2.35 and 2.5 Å, and to H within 2.45, 2.2 and 2.25, and H to O within 1.3. Against PySCF's r²SCAN with all electrons in 11 small molecules, the gradients at In, Ga and Zn were on average 10 to 12% too small with the usual potentials, and 2 to 4% with semicore ones, which free the next s and p shells. With either they were about 4% too small at O, and 3% too large at H. In four cells of amorphous InGaZnO₄, semicore potentials raised In's by 10%, Ga's by 9% and Zn's by 4%. No value here is corrected for that. In five defects' cells with the usual potentials, a cutoff of 600 eV or four k-points moved an element's in r²SCAN by under 1% on average. No larger cell was tried, and no second code has repeated a film. Against seven measured couplings of Zn, Ga and O in crystalline oxides and hydroxides, r²SCAN's median miss was 20%, which misses our bar of 15%, LAK's 20% and HSE06's 18%. r²SCAN's were 20 to 26% too small at three Ga, 43% at the one Zn, and up to 17% too large at three O. With semicore potentials, which we tried afterwards, its median miss was 18%. We found none at In or H, or in a film. Sites with no such form, which can be most of them, give no value. Two sites that lead to one form count once, and a quantity is over those that have it in all its methods. The methods share their atoms, so they can agree on a difference that is only the sample's scatter."], "members": [{"member": "In:Ga:Zn = 2:1:3, cooled at 10 K/ps", "note": "Over 7 values, with a standard error of about 1.9. In 2, the form is shallow in r²SCAN, and may ionise in a larger cell."}, {"member": "In:Ga:Zn = 5:1:3, cooled at 10 K/ps", "note": "Over 5 values, with a standard error of about 2.5.", "r²SCAN": 17.4, "LAK": 18.0, "HSE06": 18.3}]}]}